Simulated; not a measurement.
{"formula": "Hf2Pd9Sb", "space_group": "P4/mmm", "property": "plasma frequency and Fermi velocity", "method": {"name": "r²SCAN", "program": "The DFT code and BoltzTraP2 26.3.1", "known_error": "In our tests on 28 metals, its plasma frequencies missed the measured ones by 13% in the median and were mostly too high, most of all in the magnets Fe and FeSn, at 1.7 and 2.6 times the measured."}, "notes": ["BoltzTraP2 interpolated the bands from 126 irreducible k-points. The sums over the Fermi surface are at 300 K, without spin–orbit coupling. The plasma frequency is Drude's, unscreened. All electrons are taken to have one mean free path λ, which isn't calculated. Correlations that make electrons heavier are left out."], "values": {"plasma_frequency_eV": 2.51, "rms_fermi_velocity_1e5_m_per_s": 3.69, "resistivity_times_mean_free_path_1e-16_ohm_m2": 31.4, "lowest_plasma_frequency_eV": 1.72, "highest_plasma_frequency_eV": 2.82, "resistivity_times_mean_free_path_along_best_axis_1e-16_ohm_m2": 24.8, "resistivity_times_mean_free_path_along_worst_axis_1e-16_ohm_m2": 67.1}, "structure": {"cell": {"a": 3.99, "c": 12.019}, "sites": [["Hf", "2g", 0, 0, 0.3345], ["Pd", "1c", 0.5, 0.5, 0], ["Pd", "2e", 0, 0.5, 0.5], ["Pd", "2h", 0.5, 0.5, 0.3355], ["Pd", "4i", 0, 0.5, 0.1725], ["Sb", "1a", 0, 0, 0]], "relaxed_in": "r²SCAN", "starting_structure": "a calculated one from the Alexandria database"}, "ground_state": {"method": "r²SCAN", "program": "dft", "energy_above_hull_meV_per_atom": 18, "magnetic_order": "none"}, "notes_on_the_results": {"notes": ["The plasma frequency is 2.82 eV in the ab plane and 1.72 along c, with a root mean square of 2.51. On their own k-mesh, these sums have 0.28 states per eV and atom at the Fermi level.", "The resistivity times λ is 24.8 × 10⁻¹⁶ Ω m² in the ab plane and 67.1 along c, with a harmonic mean of 31.4."]}, "run_times": {"this_property": ["r²SCAN single point with band energies (12 atoms, 256 k-points, bands at 50 k-points): 41 s on 4 vCPUs (Intel Xeon).", "r²SCAN single point with band energies, 2 runs (12 atoms, 256 k-points): 8 s (bands at 126 k-points) and 19 s (bands at 320 k-points) on 16 vCPUs (AMD EPYC).", "BoltzTraP2, band interpolation and Boltzmann transport, 2 runs (12 atoms, 4 bands): 4 s (50 irreducible k-points) and 4 s (126 irreducible k-points) on 4 vCPUs (AMD EPYC).", "Together these used 10 vCPU-minutes."]}}